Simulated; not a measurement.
{"formula": "C10H8MnO6", "space_group": "C2/c", "property": "electric field gradients and quadrupole couplings", "method": {"name": "r²SCAN+rVV10", "program": "dft", "known_error": "In our tests on 74 crystals, none a known magnet or with a U, 83 quadrupole couplings lay typically 10% from the measured ones, but small ones can be far off, and in four salts with nearly degenerate d orbitals Fe's Mössbauer splittings were mostly 1.6 to 3 times too large."}, "notes": ["The gradients are for atoms at rest. Vzz is the tensor's principal value of largest size. A coupling is the size of eQVzz/h, for the isotope's tabulated quadrupole moment Q (Stone, IAEA, INDC(NDS)-0833, 2021). A site's number counts its element's sites in the structure's order.", "The gradients are those of the magnetic state, whose order, uneven filling of the orbitals or slight distortion can give a site a gradient or an asymmetry that the structure's symmetry forbids. Where it makes a site's atoms differ, the largest is given. An NQR line leaves out the hyperfine field of that order, which would split it.", "Our tests had no ²H. Where water or a CH₃, NH₃ or NH₄ group turns, a measured coupling is an average, and can be far smaller.", "The remaining notes are on the crystal's structure and ground state.", "Without a U, the gap in r²SCAN+rVV10 of a compound with moments on an open d shell can be several times too narrow.", "r²SCAN+rVV10 can choose the wrong magnetic order, or give one to a crystal that really has none."], "caution": "Some of these results are doubtful; see the notes after them.", "structure": {"cell": {"a": 16.601, "b": 8.506, "c": 7.215, "beta": 98.23}, "sites": [["Mn", "4e", 0, 0.0892, 0.25], ["H", "8f", 0.0469, 0.3945, 0.0245], ["H", "8f", 0.1336, 0.5066, 0.1258], ["H", "8f", 0.1465, 0.3256, 0.006], ["H", "8f", 0.2453, 0.1019, 0.7907], ["C", "8f", 0.1011, 0.1282, 0.6085], ["C", "8f", 0.1092, 0.3889, 0.0947], ["C", "8f", 0.1759, 0.1952, 0.5478], ["C", "8f", 0.1767, 0.2787, 0.3794], ["C", "8f", 0.2492, 0.168, 0.6644], ["O", "8f", 0.0313, 0.1619, 0.5206], ["O", "8f", 0.1051, 0.3041, 0.2648], ["O", "8f", 0.1093, 0.0363, 0.747]], "relaxed_in": "r²SCAN+rVV10", "starting_structure": "a measured one from the Crystallography Open Database"}, "values": {"sites": {"Mn": {"Vzz_1e21_V_per_m2": -4.16, "asymmetry": 0.84, "Vzz_axis": "at 32° to its shortest bond (to O)", "isotope": "55Mn", "quadrupole_coupling_size_MHz": 33.2, "highest_NQR_line_MHz": 9.02}, "H1": {"Vzz_1e21_V_per_m2": 2.78, "asymmetry": 0.1, "isotope": "2H", "quadrupole_coupling_size_MHz": 0.192, "highest_NQR_line_MHz": 0.149}, "H2": {"Vzz_1e21_V_per_m2": 2.7, "asymmetry": 0.09, "isotope": "2H", "quadrupole_coupling_size_MHz": 0.187, "highest_NQR_line_MHz": 0.144}, "H3": {"Vzz_1e21_V_per_m2": 2.68, "asymmetry": 0.09, "isotope": "2H", "quadrupole_coupling_size_MHz": 0.185, "highest_NQR_line_MHz": 0.143}, "H4": {"Vzz_1e21_V_per_m2": 2.87, "asymmetry": 0.07, "isotope": "2H", "quadrupole_coupling_size_MHz": 0.198, "highest_NQR_line_MHz": 0.152}, "C1": {"Vzz_1e21_V_per_m2": 3.51, "asymmetry": 0.34}, "C2": {"Vzz_1e21_V_per_m2": 4.87, "asymmetry": 0.15}, "C3": {"Vzz_1e21_V_per_m2": 1.77, "asymmetry": 0.46}, "C4": {"Vzz_1e21_V_per_m2": -3.26, "asymmetry": 0.36}, "C5": {"Vzz_1e21_V_per_m2": 2.43, "asymmetry": 0.22}, "O1": {"Vzz_1e21_V_per_m2": -13.6, "asymmetry": 0.58, "isotope": "17O", "quadrupole_coupling_size_MHz": 8.43, "highest_NQR_line_MHz": 2.39}, "O2": {"Vzz_1e21_V_per_m2": 17.2, "asymmetry": 0.74, "isotope": "17O", "quadrupole_coupling_size_MHz": 10.6, "highest_NQR_line_MHz": 2.94}, "O3": {"Vzz_1e21_V_per_m2": -11.5, "asymmetry": 0.65, "isotope": "17O", "quadrupole_coupling_size_MHz": 7.13, "highest_NQR_line_MHz": 2.0}}}, "ground_state": {"method": "r²SCAN+rVV10", "program": "dft", "energy_above_hull_meV_per_atom": 239, "magnetic_order": "antiferromagnetic"}, "notes_on_the_results": {"notes": ["By Löwdin's projections, Mn's d orbitals hold 5.22 electrons, and dxy + dx²−y² − (dxz + dyz)/2 − dz² is 0.00, with z along the axis of Vzz. These counts move charge from anions to cations, so they compare only between sites with like neighbours, and to about 0.03 electron. A positive imbalance makes Vzz more positive, but uneven p orbitals, which aren't counted, often outweigh it.", "Where the asymmetry is near 1, Vzz's sign and axis say little."]}, "run_times": {"this_property": ["r²SCAN+rVV10 single point with electric field gradients (50 atoms, 80 k-points, spin-polarised): 86 s on 16 vCPUs (AMD EPYC).", "r²SCAN+rVV10 single point (50 atoms, 80 k-points, spin-polarised): 1.9 min on 16 vCPUs (AMD EPYC).", "Together these used 53 vCPU-minutes."]}}